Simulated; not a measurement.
{"formula": "GdScBr6", "space_group": "C2", "property": "electric field gradients and quadrupole couplings", "method": {"name": "r²SCAN+rVV10", "program": "dft", "known_error": "In our tests on 74 crystals, none a known magnet or with a U, 83 quadrupole couplings lay typically 10% from the measured ones, but small ones can be far off, and in four salts with nearly degenerate d orbitals Fe's Mössbauer splittings were mostly 1.6 to 3 times too large."}, "notes": ["The gradients are for atoms at rest. Vzz is the tensor's principal value of largest size. A coupling is the size of eQVzz/h, for the isotope's tabulated quadrupole moment Q (Stone, IAEA, INDC(NDS)-0833, 2021). A site's number counts its element's sites in the structure's order.", "Spin–orbit coupling is left out, which can move the gradients at and beside Gd. In our tests it moved some heavy elements' by next to nothing, and Bi's in Bi₂Se₃ by over half.", "The gradient at Gd is less sure than the known error says: in our tests on three metals, Gd's was 0.4 to 1.6 times the measured one.", "The gradients are those of the magnetic state, whose order, uneven filling of the orbitals or slight distortion can give a site a gradient or an asymmetry that the structure's symmetry forbids. Where it makes a site's atoms differ, the largest is given. An NQR line leaves out the hyperfine field of that order, which would split it.", "The remaining notes are on the crystal's structure and ground state.", "The gap of a halide in r²SCAN+rVV10 is typically 25 to 35% too narrow, by our tests.", "r²SCAN+rVV10 can choose the wrong magnetic order, or give one to a crystal that really has none."], "caution": "The crystal's structure or ground state is in some doubt; see the notes after the results.", "values": {"sites": {"Gd": {"Vzz_1e21_V_per_m2": 3.3, "asymmetry": 0.39, "isotope": "155Gd", "quadrupole_coupling_size_MHz": 101, "highest_NQR_line_MHz": 51.9}, "Sc": {"Vzz_1e21_V_per_m2": -0.28, "asymmetry": 0.51, "isotope": "45Sc", "quadrupole_coupling_size_MHz": 1.47, "highest_NQR_line_MHz": 0.306}, "Br1": {"Vzz_1e21_V_per_m2": -11.3, "asymmetry": 0.59, "Vzz_axis": "at 90° to its shortest bond (to Sc)", "isotope": "79Br", "quadrupole_coupling_size_MHz": 84.1, "highest_NQR_line_MHz": 44.4}, "Br2": {"Vzz_1e21_V_per_m2": -11.0, "asymmetry": 0.62, "Vzz_axis": "at 89° to its shortest bond (to Sc)", "isotope": "79Br", "quadrupole_coupling_size_MHz": 81.8, "highest_NQR_line_MHz": 43.4}, "Br3": {"Vzz_1e21_V_per_m2": -11.1, "asymmetry": 0.58, "Vzz_axis": "at 90° to its shortest bond (to Sc)", "isotope": "79Br", "quadrupole_coupling_size_MHz": 82.8, "highest_NQR_line_MHz": 43.7}}}, "structure": {"cell": {"a": 6.92, "b": 11.975, "c": 6.713, "beta": 110.04}, "sites": [["Gd", "2a", 0, 0, 0], ["Sc", "2a", 0, 0.6674, 0], ["Br", "4c", 0.2306, 0.8246, 0.2501], ["Br", "4c", 0.232, 0.6649, 0.7576], ["Br", "4c", 0.2418, 0.5128, 0.2461]], "relaxed_in": "r²SCAN+rVV10", "starting_structure": "a guess, made by putting other elements into another crystal's structure, and relaxing or resizing it with learned potentials"}, "ground_state": {"method": "r²SCAN+rVV10", "program": "dft", "energy_above_hull_meV_per_atom": 19, "magnetic_order": "ferromagnetic", "kind_of_order_is_decided_in_this_method": false}, "notes_on_the_results": {"notes": ["By Löwdin's projections, Br1's p orbital along the axis of Vzz holds 1.86 electrons, and the two across it 1.76 each on average; Br2's p orbital along the axis of Vzz holds 1.86 electrons, and the two across it 1.76 each on average; Br3's p orbital along the axis of Vzz holds 1.86 electrons, and the two across it 1.76 each on average. These counts move charge from anions to cations, so they compare only between sites with like neighbours, and to about 0.03 electron. In our tests an imbalance of under 0.2 electron followed the gradient poorly.", "The remaining notes are on the crystal's structure and ground state.", "The magnetic order is undecided, since the lowest states are too close to rank with confidence.", "The gap depends on the order: in r²SCAN+rVV10 and on the same k-points, another state, with opposed spins and no net moment, has a gap that is 0.07 eV wider."]}, "run_times": {"this_property": ["r²SCAN+rVV10 single point with electric field gradients (8 atoms, 192 k-points, spin-polarised): 62 s on 16 vCPUs (Intel Xeon).", "r²SCAN+rVV10 single point (8 atoms, 192 k-points, spin-polarised): 42 s on 16 vCPUs (Intel Xeon).", "Together these used 28 vCPU-minutes."]}}